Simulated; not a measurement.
{"film": "amorphous In–Ga–Zn oxide (In:Ga:Zn = 4:2:3)", "defect": "an oxygen vacancy", "method": "Plane-wave PAW DFT in VASP 6.6.1, with the potentials In_d, Ga_d_GW, Zn, O and H, at 450 eV, in a periodic amorphous cell of about 72 metal atoms, made self-consistent at the one k-point (¼, ¼, ¼). Each run begins with a rough one in PBEsol, which in a charged cell gives a BRMIX warning, as it starts from neutral atoms. Every run is a single point at a structure that r²SCAN relaxed in our DFT code, in a cell that a learned potential had quenched. A defect's structure is a minimum from a search about one site. It needn't be the lowest there, nor its charge the stable one. The cell has one defect for about 100 O, and a uniform background cancels any charge. Its O are matched to the perfect film's by the least movement, which also names any vacant site, and a distance from the defect is from the nearest of that site and its H. r²SCAN and LAK are meta-GGAs, and HSE06 is a screened hybrid. A quadrupole coupling, as NMR sees it, is C_Q = eQV_zz/h, where V_zz is the largest principal value in size of the electric field gradient at the nucleus, with the atoms at rest and no spin. η is that tensor's asymmetry, from 0 to 1, and near 1 the sign of C_Q means little. Q is 2.85783 for ²H, −25.58 for ¹⁷O, 772 for ¹¹⁵In, 107 for ⁷¹Ga and 122 for ⁶⁷Zn, in mb (Pyykkö, Mol. Phys. 116, 1328, 2018), the last good to 8%. The cores are frozen, so their polarisation is left out. The atoms described are any H, any hydroxyl's O, the nearest metal to any H on metal and, where electrons are trapped, the nearby metal or pair of metals whose spheres gain most s electrons in r²SCAN. Beside an H, those must also match the metals that hold the electrons in our DFT code. If that leaves no O or no metal, the most changed one is added, which is that within 4 Å whose 1s level the defect moves most, up or down. In, Ga and Zn count as bonded to O within 2.65, 2.35 and 2.5 Å, and to H within 2.45, 2.2 and 2.25, and H to O within 1.3.", "film's_making": "The film is modelled by 6 cubic, periodic and stoichiometric cells of 168 atoms, with no surface and no hydrogen of their own. A learned potential cooled each from a melt, at 10 K/ps from 1,900 to 700 K, at no pressure. 2 more of this film's cells were dropped for beginning to crystallise. r²SCAN relaxed the cells to zero pressure, though a cube keeps a shear stress of about 1 GPa, and aged them: it put a vacancy (neutral, and +2) or a proton at each O, or a hydride beside each metal atom, relaxed, undid that and relaxed again, and kept any form that was over 0.04 eV lower with no O–O or metal–metal bond. A wider search can still find lower ones. A sputtered or ALD film isn't made so, and its structure may differ.", "known_errors": "Against PySCF's r²SCAN with all electrons in 11 small molecules, the gradients at In, Ga and Zn were on average 10 to 12% too small with the usual potentials, and 2 to 4% with semicore ones, which free the next s and p shells. With either they were about 4% too small at O, and 3% too large at H. In four cells of amorphous InGaZnO₄, semicore potentials raised In's by 10%, Ga's by 9% and Zn's by 4%. No value here is corrected for that. In five defects' cells with the usual potentials, a cutoff of 600 eV or four k-points moved an element's in r²SCAN by under 1% on average. No larger cell was tried, and no second code has repeated a film.", "lab_check": "Against seven measured couplings of Zn, Ga and O in crystalline oxides and hydroxides, r²SCAN's median miss was 20%, which misses our bar of 15%, LAK's 20% and HSE06's 18%. r²SCAN's were 20 to 26% too small at three Ga, 43% at the one Zn, and up to 17% too large at three O. With semicore potentials, which we tried afterwards, its median miss was 18%. We found none at In or H, or in a film.", "series": "Quadrupole couplings: oxygen vacancies in amorphous In–Ga–Zn oxide (In:Ga:Zn = 4:2:3)", "cell": {"name": "cell 1, site 120", "atoms_with_no_defect": "In32 Ga16 Zn24 O96", "side_Å": 12.83, "film's_density_g/cm³": 6.04}, "charge": "0", "metals_about_the_vacant_site_in_the_perfect_film": "InGaZn", "atoms_within_4_Å_of_the_defect_or_described_below,_by_their_numbers_in_this_cell,_xyz_in_Å": "the vacant site: 0.00 0.00 0.00; Ga 44: -0.57 -1.41 -0.15; Zn 57: -0.72 0.67 1.30; In 26: -0.19 1.32 -1.58; O 119: 1.24 2.24 -0.43; O 89: 0.70 -2.24 -1.18; O 108: 0.04 -0.19 2.89; O 106: -0.68 -0.17 -2.89; O 135: -0.43 -2.55 1.49; O 93: 2.64 0.01 -1.51; O 82: -2.00 2.20 -0.96; In 0: 2.92 1.18 0.24; O 163: -2.83 0.31 1.49; O 123: -2.05 -2.42 -0.81; O 79: -1.18 2.49 1.85; In 13: 2.69 -1.97 -0.71; Ga 45: -3.25 1.12 -0.18; O 139: 3.31 -0.78 1.11; In 30: 2.27 -0.23 3.02; O 116: -3.68 -0.13 -1.46", "nuclei": [{"nucleus": "¹⁷O of atom 119", "is": "the most changed O within 4 Å", "neighbours_(and_how_many_O_each_metal_has)": "In at 2.05 Å (4 O), In at 2.07 Å (6 O), In at 2.10 Å (5 O)", "from_the_defect_Å": 2.6, "in_the_perfect_film": "In at 2.03 Å (6 O), In at 2.07 Å (5 O), In at 2.08 Å (5 O)", "moved_from_there_Å": 0.36, "in_the_perfect_film_in_r²SCAN": {"C_Q_MHz": 4.37, "η": 0.43}, "C_Q_MHz": {"r²SCAN": 4.69, "LAK": 4.25, "HSE06": 4.99}, "η": {"r²SCAN": 0.12, "LAK": 0.13, "HSE06": 0.13}}, {"nucleus": "⁷¹Ga of atom 44", "is": "a metal with a share of the trapped electrons", "neighbours": "O at 1.84, 1.90 and 2.01 Å; nearest metal Zn at 2.54 Å", "from_the_defect_Å": 1.53, "in_the_perfect_film": "O at 1.80, 1.81, 1.84 and 1.92 Å; nearest metal In at 2.92 Å", "moved_from_there_Å": 0.37, "s_electrons_gained_in_r²SCAN": 0.1, "in_the_perfect_film_in_r²SCAN": {"C_Q_MHz": 20.3, "η": 0.76}, "C_Q_MHz": {"r²SCAN": -25.4, "LAK": -26.9, "HSE06": -26.3}, "η": {"r²SCAN": 0.77, "LAK": 0.74, "HSE06": 0.77}}], "other_atoms_within_4_Å": {"columns": "the atom (and its neighbours), its distance from the defect in Å, C_Q in MHz in the perfect film in r²SCAN, the same here in r²SCAN, LAK and HSE06, and η here in r²SCAN", "rows": ["Zn 57 (3 O, was 4 O) 1.63 30.0 22.8 23.7 23.7 0.45", "In 26 (4 O, was 5 O) 2.07 -218 -300 -296 -317 0.54", "O 89 (In2Ga) 2.63 5.09 5.56 5.14 5.83 0.30", "O 108 (InGa2Zn) 2.89 -2.29 -2.00 -2.01 -2.03 0.80", "O 106 (In2Zn) 2.97 3.00 3.35 3.11 3.51 0.77", "O 135 (In2Ga2) 2.98 2.84 2.35 2.23 2.48 0.97", "O 93 (In3) 3.04 -4.11 -3.59 -3.35 -3.81 0.81", "O 82 (In2Ga) 3.13 4.57 4.77 4.48 5.00 0.35", "In 0 (5 O) 3.16 270 203 200 213 0.95", "O 163 (GaZn3) 3.22 3.61 3.18 3.08 3.30 0.99", "O 123 (InGa2) 3.27 -4.77 -4.92 -4.77 -5.02 0.72", "O 79 (Zn4) 3.32 -2.55 -2.65 -2.50 -2.70 0.55", "In 13 (6 O, was 5 O) 3.41 191 235 234 246 0.63", "Ga 45 (4 O) 3.45 -8.4 -9.0 -8.9 -9.1 0.95", "O 139 (In4) 3.58 1.87 1.81 1.71 1.92 0.68", "In 30 (6 O) 3.79 139 136 134 144 0.59", "O 116 (InGaZn) 3.96 5.57 5.55 5.21 5.76 0.55"]}, "run_times": ["r²SCAN ground state, with core levels and field gradients, in VASP, 2 runs (167 to 168 atoms): 425 to 785 s each on 16 vCPUs (Intel Xeon).", "LAK ground state, with core levels and field gradients, in VASP (167 atoms): 699 s on 16 vCPUs (Intel Xeon).", "HSE06 ground state, with core levels and field gradients, in VASP (167 atoms): 2,430 s on 16 vCPUs (AMD EPYC)."]}